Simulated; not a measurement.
{"formula": "Mo4MnSiB2", "space_group": "I4/mcm", "property": "relaxed structure and formation energy", "method": {"name": "r²SCAN", "program": "dft", "known_error": "On magnetic metals in our tests, it missed measured formation enthalpies by 0.08 eV per atom and volumes by 2% on average. Its competing phases and elements may have used any of our builds. Put on one zero, their energies agreed within 0.13 meV per atom in nine of ten, but about one magnetic run in fifty ended in another state."}, "notes": ["A learned potential took the relaxation's first steps, and DFT finished it. No distortion of lower symmetry was looked for, except any that an order of spins or orbitals brings, so the crystal may be unstable against one.", "The hull is built from a list of measured and predicted phases of these elements, in the same method. Most of those were relaxed by a learned potential and then loosely by DFT, which in a few left the potential's cell as it was.", "In our tests the cohesive energies of 22 transition metals missed by 0.4 eV per atom on average, and a compound carries its elements' errors in proportion.", "The states at the Fermi level are averaged over about 0.1 eV.", "Our list of phases has no other structure of this formula, so none was compared.", "r²SCAN can give a metal moments that are too large, or that the real one lacks, and can choose the wrong order."], "caution": "Some of these results are doubtful; see the notes after them.", "structure": {"cell": {"a": 5.914, "c": 11.082}, "sites": [["Mo", "16l", 0.1688, 0.6688, 0.1364], ["Mn", "4c", 0, 0, 0], ["Si", "4a", 0, 0, 0.25], ["B", "8h", 0.3805, 0.8805, 0]], "relaxed_in": "r²SCAN", "before_relaxation": {"source": "a guess, made by putting other elements into another crystal's structure, and relaxing or resizing it with learned potentials", "space_group": "I4/mcm", "cell": {"a": 5.947, "c": 11.052}, "sites": [["Mo", "16l", 0.1683, 0.6683, 0.1382], ["Mn", "4c", 0, 0, 0], ["Si", "4a", 0, 0, 0.25], ["B", "8h", 0.3837, 0.8837, 0]]}}, "values": {"formation_energy_eV_per_atom": -0.459, "energy_above_hull_meV_per_atom": 0, "cohesive_energy_eV_per_atom": 5.81, "band_gap_eV": 0.0, "states_at_fermi_level_per_eV_per_atom": 0.53, "unenhanced_sommerfeld_coefficient_mJ_per_K2_per_mol_of_atoms": 1.25, "density_g_per_cm3": 8.37, "volume_Å3_per_atom": 12.11, "magnetic_order": "antiferromagnetic", "kind_of_order_is_decided_in_this_method": true, "net_moment_μB_per_formula_unit": 0.0, "dimensions_of_bonding": 3, "is_polar": false, "nearest_neighbours_Å": {"B–B": 2.0, "Mo–B": 2.3, "Mn–B": 2.36, "Mo–Si": 2.53}, "neighbours": {"Mo": "3 B (2 at 2.30 and 1 at 2.33 Å), 2 Si at 2.53 Å, 2 Mn at 2.67 Å and 9 Mo at 2.82 to 3.21 Å", "Mn": "4 B at 2.36 Å, 8 Mo at 2.67 Å and 2 Si at 2.77 Å", "Si": "8 Mo at 2.53 Å and 2 Mn at 2.77 Å", "B": "1 B at 2.00 Å, 6 Mo (4 at 2.30 and 2 at 2.33 Å) and 2 Mn at 2.36 Å"}, "lowest_mixture_of_other_formulas": [{"formula": "Mo2MnB2", "space_group": "P4/mbm", "share_of_atoms": 0.625, "formation_energy_eV_per_atom": -0.499, "structure_is_from": "the Materials Project"}, {"formula": "Mo5Si3", "space_group": "I4/mcm", "share_of_atoms": 0.25, "formation_energy_eV_per_atom": -0.399, "structure_is_from": "the Materials Project"}, {"formula": "Mo3Si", "space_group": "Pm-3n", "share_of_atoms": 0.125, "formation_energy_eV_per_atom": -0.329, "structure_is_from": "the Materials Project"}], "energy_above_that_mixture_meV_per_atom": -6}, "notes_on_the_results": {"notes": ["The formation energy is relative to bcc Mo, antiferromagnetic δ-Mn (lower in r²SCAN than its usual form), diamond Si and α-rhombohedral B.", "The relaxed crystal is itself among the listed phases, one built by analogy with a form of MnFe₄SiB₂.", "A non-collinear magnetic order, of which none was calculated, is likely to be lower."]}, "run_times": {"relaxation_and_ground_state": ["The learned potential PET-OMat, first guess at the structure, which DFT may not use (16 atoms): 8 s on 4 vCPUs (Intel Xeon).", "r²SCAN single point, 5 runs (16 atoms): from 15 s (75 k-points, spin-polarised) to 23 s (200 k-points, spin-polarised, light settings) on 4 vCPUs (AMD EPYC), summing to 94 s.", "r²SCAN single point, 14 runs (spin-polarised): from 9 s (16 atoms, 245 k-points, light settings) to 49 s (32 atoms, 240 k-points) on 16 vCPUs (AMD EPYC), summing to 4.7 min.", "r²SCAN relaxation, 2 runs (spin-polarised): 15 s (16 atoms, 200 k-points, 5 steps) and 42 s (32 atoms, 128 k-points, 4 steps) on 16 vCPUs (AMD EPYC).", "r²SCAN single point with band energies (32 atoms, 240 k-points, bands at 103 k-points, spin-polarised): 83 s on 16 vCPUs (AMD EPYC).", "Together these used 2.0 vCPU-hours."]}}